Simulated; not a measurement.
{"material": "amorphous Si₇₀C₁₃H₁₂N₅ at 2.350 g/cm³", "family": "covalent amorphous films", "design": {"base": "Si", "second": "C", "second_percent": 13, "third": "H", "third_percent": 12, "fourth": "N", "fourth_percent": 5, "packing": 99}, "nominal_atomic_percent": {"C": 13.0, "H": 12.0, "N": 5.0, "Si": 70.0}, "method": "One cell of this glass, which learned potentials quenched from the melt and DFT then relaxed. One cell's values scatter about the glass's. Springs hindered gas molecules from forming while it was hot, and where there is Si they also hinder any O from bonding to C or H. The density is an input. So fast a quench leaves far more dangling bonds than a real film has, and the composition may really crystallise or unmix. VASP then calculated the cells in r²SCAN+rVV10 at one k-point, without spin. A cell counts as relaxed if no force is over 0.15 eV/Å. A learned potential proposes how the ions follow a strain or a field, and directions in which it slides are pinned. That can leave one cell's modulus a fifth too high. The moduli are Voigt's averages, an upper bound. Neighbours are counted within 0.4 Å of the sum of their covalent radii but not across four-membered rings, and their means are over the atoms other than hydrogen. The mean bond length averages each kind of bond's median, and leaves out bonds to hydrogen. The formation energy is from the elements' crystals and molecules, whose runs had their own cutoff and k-meshes, with no correction. The electrons' responses are plain r²SCAN's. The spectrum is of independent electrons on a finer mesh, with the empty bands raised by HSE06's shift. The index is at 633 nm, from ε∞ in a finite field, with that spectrum's dispersion. A defect's absorption can pull a cell's index below √ε∞.", "check_against_measurements": {"summary": "Against measurements on deposited films, at their measured densities, this method's mean error, and its root-mean-square error in a change, were: Young's modulus 15% high and 31% (9 cases, and 4 with no value); index 31% high and 76% (10 cases, and 7 with no value); dielectric constant κ 4% low and 23% (13 cases, and 1 with no value). Over amorphous materials of all sorts, they were 1% high and 2% for 50 bond lengths, and 1% high and 13% for 53 coordination numbers. The index did no better than predicting no change. No formation energy or thermal conductivity was compared.", "properties": {"Young's modulus": {"bar": "missed, with an error in a change of 31%, against a bar of 22% and 143% for predicting no change", "least_change_taken_as_resolved": "37%"}, "dielectric constant κ": {"bar": "missed, with an error in a change of 23%, against a bar of 15% and 40% for predicting no change", "least_change_taken_as_resolved": "27%"}, "mean bond length": {"bar": "missed, with an error in a change of 2.7% among films, against a bar of 2% and 22% for predicting no change", "least_change_taken_as_resolved": "4%"}, "mean coordination number": {"bar": "missed, with an error in a change of 13% (15% among films), against a bar of 10% and 69% for predicting no change", "least_change_taken_as_resolved": "17%"}}, "failed": {"refractive index": "an error in a change of 76%, against a bar of 3.5% and 18% for predicting no change"}}, "atoms_in_the_cell": {"C": 14, "H": 14, "N": 6, "Si": 78}, "density_g_per_cm3": 2.35, "youngs_modulus_gpa": 114.876, "mean_coordination": 3.918, "mean_bond_length_angstrom": 2.207, "formation_energy_ev_per_atom": 0.121, "pressure_gpa": 0.126, "bulk_modulus_gpa": 77.657, "shear_modulus_gpa": 45.824, "failures": [], "structure_from_the_learned_potential": {"cubic_cell_side_angstrom": 12.019, "positions_angstrom": {"C": [[5.594, 10.127, 11.407], [5.964, 9.353, 10.349], [3.947, 8.007, 0.97], [11.919, 9.911, 11.718], [0.871, 5.101, 9.448], [9.89, 9.066, 9.791], [10.186, 4.4, 9.39], [11.344, 6.963, 11.213], [6.981, 9.692, 9.332], [0.848, 7.432, 11.275], [5.297, 8.07, 10.031], [2.853, 9.668, 10.469], [0.867, 3.614, 9.916], [10.771, 6.917, 7.887]], "H": [[10.198, 4.12, 8.328], [7.636, 10.506, 9.641], [0.428, 2.923, 7.052], [1.114, 7.642, 0.303], [9.148, 4.506, 9.687], [9.496, 10.079, 9.752], [3.524, 7.167, 0.417], [5.906, 7.447, 9.344], [3.428, 8.049, 1.93], [4.99, 7.761, 1.182], [5.145, 7.433, 10.905], [7.567, 8.798, 9.144], [9.067, 8.38, 9.606], [1.041, 2.925, 9.08]], "N": [[2.375, 5.053, 11.867], [0.689, 9.013, 8.714], [2.692, 4.369, 7.34], [2.951, 6.683, 9.357], [1.443, 6.873, 6.958], [3.369, 8.82, 7.708]], "Si": [[2.606, 11.109, 1.599], [6.255, 11.859, 11.634], [11.217, 5.945, 9.484], [6.97, 9.456, 2.616], [10.352, 0.796, 7.599], [2.485, 4.08, 5.622], [8.42, 4.726, 5.685], [3.857, 0.26, 6.35], [3.635, 5.614, 4.252], [5.505, 2.327, 4.694], [2.002, 2.474, 1.281], [10.857, 7.724, 4.542], [2.897, 11.597, 10.018], [9.999, 2.418, 2.19], [11.846, 6.49, 6.357], [2.369, 3.456, 11.112], [1.581, 9.628, 5.055], [9.057, 6.415, 7.264], [1.701, 8.584, 7.274], [6.41, 10.177, 7.58], [3.247, 1.925, 4.871], [10.495, 8.683, 11.492], [1.252, 4.83, 1.214], [8.243, 10.122, 6.17], [6.868, 3.693, 9.603], [10.244, 10.587, 2.749], [9.02, 2.331, 6.059], [10.82, 2.825, 4.362], [5.656, 4.215, 0.038], [7.66, 2.103, 2.447], [3.527, 2.963, 7.96], [4.915, 10.807, 2.757], [10.085, 0.334, 1.192], [4.933, 0.742, 9.961], [1.788, 0.528, 11.872], [11.07, 3.108, 10.416], [10.283, 0.926, 9.952], [2.042, 5.742, 8.14], [3.824, 10.454, 4.906], [5.184, 6.983, 5.365], [6.968, 4.292, 2.063], [4.989, 4.031, 3.206], [1.553, 5.985, 3.238], [8.676, 7.982, 5.544], [0.801, 8.245, 3.307], [6.286, 5.354, 6.614], [11.63, 11.772, 11.547], [6.979, 7.522, 3.995], [0.316, 4.647, 4.869], [8.059, 10.998, 4.049], [7.789, 3.072, 11.679], [5.533, 3.203, 6.799], [11.012, 8.784, 8.314], [3.877, 9.662, 0.073], [7.299, 2.133, 7.831], [1.891, 6.118, 10.608], [1.088, 9.113, 10.463], [9.175, 8.83, 1.542], [0.474, 9.935, 1.579], [0.444, 1.432, 6.921], [4.646, 8.97, 6.526], [11.528, 10.793, 4.791], [4.484, 3.064, 10.061], [10.001, 6.816, 2.515], [2.364, 0.766, 8.026], [7.548, 1.208, 4.564], [0.196, 0.992, 4.627], [5.753, 0.368, 7.779], [7.243, 5.85, 8.649], [8.431, 0.774, 11.508], [8.23, 5.631, 3.411], [10.377, 10.589, 6.842], [4.377, 2.711, 1.393], [3.611, 8.299, 9.331], [9.958, 3.801, 0.336], [5.742, 0.784, 1.712], [11.09, 5.778, 0.691], [2.013, 0.995, 3.13]]}}, "structure_relaxed_by_dft": {"cubic_cell_side_angstrom": 12.019, "positions_angstrom": {"C": [[5.562, 10.149, 11.459], [5.938, 9.37, 10.401], [3.911, 8.017, 0.975], [11.907, 9.889, 11.691], [0.884, 5.078, 9.417], [9.868, 9.044, 9.756], [10.194, 4.375, 9.331], [11.343, 6.941, 11.192], [6.967, 9.698, 9.398], [0.844, 7.425, 11.251], [5.257, 8.106, 10.066], [2.822, 9.693, 10.435], [0.85, 3.58, 9.882], [10.786, 6.911, 7.85]], "H": [[10.239, 4.111, 8.261], [7.607, 10.534, 9.704], [0.41, 2.987, 7.036], [1.121, 7.635, 0.278], [9.146, 4.476, 9.603], [9.452, 10.052, 9.706], [3.403, 7.184, 0.481], [5.865, 7.483, 9.383], [3.476, 8.108, 1.977], [4.958, 7.717, 1.099], [5.068, 7.462, 10.933], [7.565, 8.802, 9.243], [9.07, 8.323, 9.555], [1.029, 2.907, 9.031]], "N": [[2.359, 5.017, 11.837], [0.685, 9.022, 8.674], [2.713, 4.38, 7.299], [2.927, 6.711, 9.334], [1.453, 6.883, 6.923], [3.374, 8.828, 7.685]], "Si": [[2.606, 11.086, 1.581], [6.219, 11.885, 11.649], [11.22, 5.928, 9.459], [6.984, 9.437, 2.638], [10.375, 0.786, 7.593], [2.51, 4.09, 5.574], [8.466, 4.687, 5.72], [3.883, 0.271, 6.357], [3.671, 5.632, 4.199], [5.561, 2.376, 4.692], [1.99, 2.439, 1.31], [10.853, 7.738, 4.532], [2.843, 11.624, 10.019], [10.084, 2.391, 2.153], [11.859, 6.48, 6.308], [2.335, 3.418, 11.079], [1.582, 9.64, 5.038], [9.06, 6.39, 7.271], [1.711, 8.597, 7.248], [6.408, 10.156, 7.633], [3.301, 1.941, 4.875], [10.467, 8.662, 11.468], [1.273, 4.804, 1.211], [8.21, 10.093, 6.192], [6.794, 3.789, 9.679], [10.286, 10.599, 2.736], [8.996, 2.298, 6.17], [10.889, 2.822, 4.307], [5.564, 4.373, 0.089], [7.765, 2.023, 2.513], [3.549, 2.986, 7.955], [4.942, 10.818, 2.801], [10.056, 0.309, 1.17], [4.885, 0.737, 9.972], [1.719, 0.515, 11.882], [11.056, 3.09, 10.378], [10.232, 0.911, 9.946], [2.05, 5.746, 8.111], [3.841, 10.455, 4.92], [5.217, 6.953, 5.382], [7.101, 4.18, 2.019], [5.03, 4.042, 3.123], [1.57, 6.017, 3.214], [8.665, 7.96, 5.555], [0.807, 8.272, 3.281], [6.334, 5.357, 6.672], [11.567, 11.749, 11.522], [6.996, 7.482, 3.98], [0.339, 4.643, 4.835], [8.091, 10.983, 4.066], [7.78, 3.154, 11.769], [5.559, 3.213, 6.826], [11.002, 8.78, 8.29], [3.828, 9.678, 0.062], [7.282, 2.158, 7.954], [1.89, 6.107, 10.589], [1.072, 9.11, 10.432], [9.175, 8.845, 1.531], [0.489, 9.946, 1.556], [0.453, 1.49, 6.93], [4.677, 8.948, 6.523], [11.504, 10.783, 4.796], [4.45, 3.042, 10.075], [10.001, 6.812, 2.505], [2.364, 0.777, 8.012], [7.572, 1.183, 4.637], [0.223, 0.972, 4.666], [5.758, 0.357, 7.804], [7.242, 5.954, 8.727], [8.386, 0.806, 11.533], [8.269, 5.582, 3.414], [10.353, 10.582, 6.834], [4.37, 2.681, 1.377], [3.599, 8.333, 9.32], [9.997, 3.793, 0.317], [5.782, 0.79, 1.754], [11.113, 5.763, 0.686], [2.06, 0.95, 3.168]]}}, "run_times": ["melt and quenches on learned NEPs in LAMMPS, and an anneal on PET-MAD-S 1.6, 6 runs (107 to 112 atoms): 2,361 to 6,845 s each on 4 vCPUs (AMD EPYC, Intel Xeon).", "r²SCAN+rVV10 relaxation in VASP, 6 runs (107 to 112 atoms): 391 to 714 s each on 16 vCPUs (AMD EPYC, Intel Xeon).", "r²SCAN response to a field in VASP, 4 runs (107 atoms): 879 to 3,147 s each on 16 vCPUs (AMD EPYC, Intel Xeon).", "r²SCAN+rVV10 force constants in VASP, 4 runs (107 atoms): 812 to 1,163 s each on 16 vCPUs (AMD EPYC).", "r²SCAN+rVV10 elastic constants in VASP, 6 runs (107 to 112 atoms): 846 to 1,286 s each on 16 vCPUs (AMD EPYC, Intel Xeon).", "HSE06 levels in VASP, 4 runs (107 atoms): 126 to 250 s each on 16 vCPUs (AMD EPYC, Intel Xeon).", "r²SCAN optical spectrum in VASP, 4 runs (107 atoms): 522 to 791 s each on 16 vCPUs (AMD EPYC, Intel Xeon)."]}